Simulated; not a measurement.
{"material": "amorphous SiO₂/largely crystalline HfO₂ with an oxide layer of Mo, at 10.9×10¹⁴ cations/cm²", "family": "thinner and thicker dipole layers between amorphous silica and largely crystalline hafnia", "design": {"dopant": "Mo", "codopant": null, "share": 50, "cations": 12}, "added_cations_1e14_per_cm2": {"Mo": 10.88}, "method": "Learned potentials made this structure. NEP89 quenched the two films, and PET-MAD relaxed them, and then, with every mass set to 25 u, melted the middle of the stack at 5000 K, held it at 3200 K for 4.5 ps, cooled it to 1400 K in 9 ps and then to 100 K, and relaxed it. r²SCAN at 500 eV (PAW, Γ point, dipole correction) then relaxed it for up to 12 steps, towards 0.12 eV/Å. Atoms tagged 0 stayed where the potentials put them, and those tagged 2 moved as one body. The undoped stacks' and crystalline oxides' values were calculated beforehand in the DFT code, with the same PAW files. A threshold shift is the vacuum step of a blank, which is the same stack with a layer of HfO₂, less this stack's. The blank's layer has as many cations as this one. What HSE06 adds to the blank is taken from a blank with eight. No cell was tested for whether bonds still join the silica to the hafnia.", "check_against_measurements": "At this dose the method failed its check. With La, Al and Y, mean shifts from the blank were 0.37 V off, where predicting no shift gives 0.29, though the three came out in the measured order. From the stack with no layer, which wasn't the check's zero, they were 0.20 V off. The measured values were interpolated or scaled from other doses, and the other elements and quantities are unchecked at this one. No measured shift was compared for Mo.", "limits": "There is no silicon channel, gate metal or fixed charge, and the layer was put at the interface by hand. The potentials have no explicit long-range electrostatics. PET-MAD's energies favour large dipoles more than r²SCAN's do, so it probably exaggerates differences between layers. The slab's free faces can set its gap. The melt's height is fixed by an assumed volume for each oxide, which the added thickness mostly repeats.", "note": "This is one small glass. Its step scatters from glass to glass by 0.6 to 1.2 V, depending on the layer, so only the mean of many is a prediction. A state's shares are as the DFT code divides it among the atoms, and another division would give other shares.", "zero_of_the_shifts": "The blank only adds HfO₂ to HfO₂, which should shift nothing, yet its vacuum step lies 0.41 ± 0.05 V from that of the stack with no layer, for an unknown cause. So the zero of these shifts is unsure by about that much, and those from the blank were mostly more negative than the measured ones.", "threshold_shift_of_all_cells_V": {"mean": -0.455, "standard_error": 0.092, "cells": 126, "mean_from_the_stack_with_no_layer": -0.041}, "r2SCAN": {"vacuum_step_hafnia_less_silica_eV": 0.144, "slab_gap_eV": 1.47, "highest_filled_state_shares": {"Si": 0.0, "O": 0.95, "Hf": 0.05, "Mo": 0.0}, "lowest_empty_state_shares": {"Si": 0.01, "O": 0.37, "Hf": 0.0, "Mo": 0.61}, "threshold_shift_V": -1.598, "largest_force_left_eV_per_angstrom": 0.099, "dopants": {"Mo": {"effective_coordination_number": 3.97, "oxygen_bond_angstrom": 1.794, "share_of_its_oxygens_on_Si": 0.17, "share_of_its_oxygens_on_Hf": 0.3}}, "Si_O_Si_bridges": 44, "oxygens_on_one_Si": 8, "O_O_bonds": 0}, "structure_from_the_learned_potentials": {"cell_angstrom": [10.5, 10.5, 33.0], "elements": "Si O Si O O O O O O Si O O Si O O O Si O O O Si O O O Si O O O O O Si O Si Si Si Si Si Si O O O O O Si Si O O O Si O O Si O Si Si O O Si O Si O O O O Si O O O O O Si O O O O Hf O O O O Hf O O Hf O Hf Hf O O O O O Hf O Hf O Hf O Hf Hf Hf O Hf O Hf O Hf O Hf O O Hf O O Hf O Hf O O O O O O Hf Hf Hf Hf O O O O Hf O O O O O O O O O Hf O O O O O Mo O O Mo O Mo O O Mo O O O Mo O O O O O Mo O O Mo O Mo O Mo O Mo O O Mo O O O O O Mo O O O O O O O O", "tags": "110101100111101110000000111110101111000111001001001010011001101110010001122221121222121211112112111212122211222112112211121112211222222211112212111111111111111111111111111111111111111111111111", "positions_angstrom": [[9.268, 4.745, 12.776], [7.128, 6.601, 15.821], [9.562, 9.841, 6.551], [10.386, 8.499, 12.24], [8.583, 8.67, 5.943], [0.058, 4.218, 11.953], [1.614, 2.109, 12.031], [3.155, 3.699, 8.107], [9.185, 4.072, 5.847], [3.856, 5.524, 11.477], [2.4, 0.352, 10.127], [9.758, 10.265, 10.479], [7.47, 7.39, 9.691], [2.905, 9.26, 7.839], [3.864, 8.766, 10.127], [8.203, 1.764, 10.183], [2.526, 9.35, 9.448], [1.441, 1.63, 7.542], [7.373, 2.01, 6.026], [2.531, 6.176, 7.556], [7.741, 3.559, 6.478], [5.068, 5.57, 7.836], [2.299, 7.861, 5.616], [6.284, 1.317, 8.298], [2.579, 0.877, 11.655], [1.362, 3.277, 9.85], [8.994, 7.754, 10.162], [6.205, 3.354, 10.155], [5.162, 9.271, 12.476], [8.574, 0.166, 7.568], [6.6, 9.792, 13.106], [7.752, 3.458, 8.133], [4.808, 8.217, 11.292], [7.1, 2.428, 9.201], [6.696, 4.71, 10.898], [8.731, 0.714, 11.279], [7.122, 0.737, 7.041], [2.515, 6.272, 5.939], [0.587, 4.054, 7.562], [1.468, 7.399, 13.883], [3.553, 1.716, 14.838], [3.549, 5.687, 9.908], [2.121, 0.061, 5.638], [1.067, 1.28, 5.973], [10.349, 7.605, 13.581], [4.037, 5.784, 5.462], [10.129, 0.573, 5.639], [1.143, 8.558, 9.864], [3.575, 5.255, 8.391], [0.416, 9.106, 7.063], [7.934, 4.529, 11.907], [7.108, 8.424, 6.642], [9.536, 6.259, 13.209], [5.492, 5.781, 6.276], [1.964, 9.177, 6.513], [5.367, 5.041, 11.754], [6.277, 7.933, 10.664], [1.657, 3.068, 8.278], [7.347, 8.009, 8.202], [1.44, 3.59, 11.434], [7.22, 5.792, 9.798], [6.373, 9.893, 6.483], [3.934, 7.051, 12.034], [2.662, 4.55, 11.97], [10.213, 8.723, 10.654], [0.985, 2.749, 5.264], [1.237, 5.369, 5.391], [7.504, 10.364, 11.91], [6.233, 7.219, 6.01], [6.572, 4.59, 5.95], [0.334, 4.105, 5.961], [7.297, 8.665, 13.974], [9.324, 9.186, 21.877], [2.306, 8.169, 25.916], [0.544, 3.236, 27.731], [4.055, 7.055, 26.202], [5.801, 5.649, 25.716], [2.345, 4.021, 21.864], [2.283, 2.813, 17.915], [7.56, 0.429, 27.667], [5.846, 0.097, 23.608], [4.051, 3.24, 27.729], [0.55, 0.427, 27.673], [4.049, 1.804, 26.204], [7.508, 4.264, 23.787], [0.555, 7.053, 26.209], [9.334, 5.176, 23.681], [7.547, 3.238, 27.726], [5.702, 1.469, 22.16], [9.305, 6.567, 22.267], [4.079, 1.533, 24.103], [0.42, 7.083, 20.19], [9.298, 4.388, 27.304], [3.502, 5.108, 19.65], [5.78, 5.378, 23.596], [2.294, 0.392, 25.719], [9.262, 0.174, 23.52], [1.361, 5.426, 18.19], [1.609, 5.339, 20.322], [2.297, 4.387, 27.304], [2.257, 0.08, 23.604], [5.799, 2.92, 25.909], [0.531, 7.979, 22.366], [4.048, 5.679, 27.67], [0.545, 1.802, 26.202], [4.062, 8.488, 27.73], [7.554, 7.935, 22.418], [0.661, 6.796, 24.057], [5.8, 4.389, 27.298], [7.555, 8.488, 27.728], [5.806, 8.172, 25.907], [4.154, 8.099, 22.309], [0.694, 4.229, 23.706], [9.298, 5.648, 25.723], [2.346, 5.386, 23.623], [7.908, 7.616, 20.13], [9.308, 9.64, 27.3], [9.309, 8.17, 25.915], [4.002, 4.245, 23.86], [0.47, 9.489, 23.784], [7.644, 9.446, 23.854], [0.56, 8.485, 27.736], [5.833, 6.728, 22.149], [4.087, 2.744, 22.399], [7.334, 2.747, 22.356], [7.551, 1.804, 26.198], [5.808, 9.637, 27.299], [7.512, 6.77, 24.1], [2.287, 9.091, 22.084], [5.803, 0.396, 25.716], [7.546, 5.681, 27.676], [7.555, 7.055, 26.203], [4.052, 0.429, 27.672], [2.296, 2.916, 25.919], [9.304, 0.395, 25.712], [2.292, 5.644, 25.72], [2.206, 6.55, 21.918], [9.284, 1.632, 19.133], [3.993, 6.83, 23.983], [4.063, 9.541, 23.792], [0.549, 5.677, 27.681], [2.307, 9.638, 27.304], [7.551, 1.529, 24.091], [9.298, 2.922, 25.91], [0.571, 5.211, 15.588], [4.101, 1.364, 12.111], [5.71, 3.986, 22.07], [0.658, 2.754, 22.123], [3.654, 9.441, 14.918], [0.697, 2.253, 15.005], [9.645, 2.087, 14.298], [7.332, 10.289, 19.59], [8.88, 0.131, 20.111], [6.268, 5.645, 19.636], [0.325, 3.798, 20.514], [1.123, 4.262, 16.879], [9.486, 1.406, 12.549], [4.023, 6.572, 14.976], [8.293, 0.92, 21.79], [7.956, 8.085, 15.716], [2.456, 10.28, 12.857], [10.172, 3.431, 17.453], [9.727, 8.284, 14.891], [7.188, 9.24, 16.669], [7.822, 3.374, 20.423], [2.793, 7.841, 15.072], [4.322, 7.748, 20.148], [5.926, 0.49, 14.024], [4.599, 4.967, 16.112], [5.602, 4.35, 14.926], [4.786, 6.307, 19.218], [4.37, 0.952, 17.861], [4.057, 0.497, 13.826], [5.878, 9.182, 22.091], [3.944, 2.465, 18.461], [2.325, 1.622, 22.298], [2.975, 4.309, 15.888], [8.727, 3.495, 18.918], [9.012, 3.816, 14.102], [8.683, 1.191, 15.344], [9.382, 3.277, 22.578], [4.051, 2.437, 20.215], [2.137, 7.838, 16.606], [9.311, 7.257, 19.181], [0.129, 1.298, 21.338], [4.932, 3.814, 17.584], [9.808, 9.276, 19.347], [4.773, 6.486, 17.396], [9.125, 5.398, 19.051], [9.127, 7.55, 17.451], [7.533, 3.413, 17.762], [0.449, 1.535, 23.982]]}, "structure_after_r2SCAN": {"cell_angstrom": [10.5, 10.5, 33.0], "elements": "Si O Si O O O O O O Si O O Si O O O Si O O O Si O O O Si O O O O O Si O Si Si Si Si Si Si O O O O O Si Si O O O Si O O Si O Si Si O O Si O Si O O O O Si O O O O O Si O O O O Hf O O O O Hf O O Hf O Hf Hf O O O O O Hf O Hf O Hf O Hf Hf Hf O Hf O Hf O Hf O Hf O O Hf O O Hf O Hf O O O O O O Hf Hf Hf Hf O O O O Hf O O O O O O O O O Hf O O O O O Mo O O Mo O Mo O O Mo O O O Mo O O O O O Mo O O Mo O Mo O Mo O Mo O O Mo O O O O O Mo O O O O O O O O", "tags": "110101100111101110000000111110101111000111001001001010011001101110010001122221121222121211112112111212122211222112112211121112211222222211112212111111111111111111111111111111111111111111111111", "positions_angstrom": [[9.282, 4.637, 12.778], [7.174, 6.418, 15.489], [9.562, 9.841, 6.551], [10.425, 8.379, 12.182], [8.583, 8.67, 5.943], [0.078, 4.109, 11.968], [1.683, 2.037, 12.036], [3.155, 3.699, 8.107], [9.185, 4.072, 5.847], [3.865, 5.478, 11.477], [2.441, 0.291, 10.152], [9.736, 10.162, 10.425], [7.49, 7.325, 9.664], [2.905, 9.26, 7.839], [3.891, 8.69, 10.094], [8.262, 1.743, 10.132], [2.55, 9.307, 9.451], [1.441, 1.63, 7.542], [7.373, 2.01, 6.026], [2.531, 6.176, 7.556], [7.741, 3.559, 6.478], [5.068, 5.57, 7.836], [2.299, 7.861, 5.616], [6.284, 1.317, 8.298], [2.636, 0.783, 11.696], [1.367, 3.238, 9.852], [9.026, 7.655, 10.107], [6.214, 3.302, 10.162], [5.218, 9.181, 12.441], [8.574, 0.166, 7.568], [6.663, 9.706, 13.057], [7.752, 3.458, 8.133], [4.833, 8.146, 11.262], [7.123, 2.409, 9.198], [6.714, 4.664, 10.893], [8.74, 0.65, 11.214], [7.122, 0.737, 7.041], [2.515, 6.272, 5.939], [0.587, 4.054, 7.562], [1.52, 7.16, 13.756], [3.558, 1.372, 14.948], [3.549, 5.666, 9.909], [2.121, 0.061, 5.638], [1.067, 1.28, 5.973], [10.416, 7.478, 13.52], [4.037, 5.784, 5.462], [10.129, 0.573, 5.639], [1.165, 8.502, 9.822], [3.575, 5.255, 8.391], [0.416, 9.106, 7.063], [7.961, 4.462, 11.88], [7.108, 8.424, 6.642], [9.538, 6.153, 13.205], [5.492, 5.781, 6.276], [1.964, 9.177, 6.513], [5.386, 5.019, 11.733], [6.298, 7.86, 10.635], [1.657, 3.068, 8.278], [7.347, 8.009, 8.202], [1.47, 3.511, 11.445], [7.232, 5.728, 9.769], [6.373, 9.893, 6.483], [3.937, 7.009, 12.027], [2.683, 4.491, 11.963], [10.233, 8.634, 10.611], [0.985, 2.749, 5.264], [1.237, 5.369, 5.391], [7.46, 10.382, 11.829], [6.233, 7.219, 6.01], [6.572, 4.59, 5.95], [0.334, 4.105, 5.961], [7.467, 8.584, 13.815], [9.251, 8.713, 21.636], [2.218, 7.661, 25.656], [0.455, 2.728, 27.471], [3.967, 6.547, 25.942], [5.713, 5.141, 25.457], [2.24, 3.512, 21.561], [2.306, 2.284, 17.538], [7.471, -0.079, 27.408], [5.747, -0.394, 23.355], [3.963, 2.732, 27.469], [0.462, -0.081, 27.413], [3.961, 1.296, 25.944], [7.448, 3.774, 23.527], [0.467, 6.544, 25.949], [9.277, 4.696, 23.417], [7.459, 2.73, 27.467], [5.653, 0.979, 21.889], [9.233, 6.083, 21.985], [4.027, 1.023, 23.831], [0.383, 6.627, 19.904], [9.21, 3.88, 27.044], [3.516, 4.63, 19.452], [5.703, 4.882, 23.341], [2.206, -0.116, 25.459], [9.166, -0.35, 23.302], [1.448, 4.928, 17.932], [1.57, 4.879, 20.054], [2.209, 3.879, 27.044], [2.156, -0.42, 23.354], [5.711, 2.412, 25.649], [0.448, 7.495, 22.127], [3.96, 5.171, 27.41], [0.457, 1.294, 25.942], [3.973, 7.98, 27.471], [7.462, 7.452, 22.158], [0.56, 6.283, 23.794], [5.712, 3.881, 27.038], [7.467, 7.98, 27.468], [5.718, 7.664, 25.647], [4.059, 7.613, 22.076], [0.63, 3.719, 23.469], [9.21, 5.14, 25.463], [2.26, 4.884, 23.383], [7.856, 7.197, 19.852], [9.22, 9.132, 27.04], [9.221, 7.662, 25.655], [3.911, 3.738, 23.581], [0.389, 8.971, 23.56], [7.539, 8.938, 23.593], [0.472, 7.977, 27.476], [5.737, 6.242, 21.896], [4.027, 2.239, 22.147], [7.279, 2.271, 22.11], [7.462, 1.296, 25.938], [5.72, 9.129, 27.039], [7.436, 6.268, 23.822], [2.19, 8.623, 21.824], [5.714, -0.113, 25.457], [7.458, 5.173, 27.416], [7.467, 6.547, 25.943], [3.964, -0.079, 27.412], [2.208, 2.408, 25.659], [9.216, -0.113, 25.452], [2.203, 5.136, 25.461], [2.127, 6.063, 21.671], [9.162, 1.198, 18.815], [3.906, 6.325, 23.729], [3.962, 9.036, 23.542], [0.461, 5.169, 27.421], [2.218, 9.13, 27.044], [7.471, 1.027, 23.821], [9.209, 2.414, 25.65], [0.661, 4.794, 15.35], [4.144, 1.222, 12.187], [5.642, 3.492, 21.816], [0.593, 2.284, 21.806], [3.744, 9.094, 14.802], [0.733, 2.033, 14.921], [9.658, 1.932, 14.234], [7.294, 9.816, 19.39], [8.845, -0.297, 19.866], [6.273, 5.213, 19.458], [0.219, 3.417, 20.2], [1.157, 3.776, 16.619], [9.542, 1.297, 12.476], [4.086, 6.175, 14.751], [8.328, 0.487, 21.54], [8.041, 7.875, 15.582], [2.474, 10.136, 12.833], [10.179, 3.037, 17.23], [9.846, 8.194, 14.826], [7.191, 8.968, 16.536], [7.726, 2.918, 20.141], [2.906, 7.465, 14.925], [4.268, 7.288, 19.893], [5.959, 0.318, 14.053], [4.655, 4.512, 15.933], [5.705, 3.964, 14.748], [4.782, 5.839, 19.021], [4.442, 0.439, 17.645], [4.094, 0.24, 13.86], [5.779, 8.697, 21.838], [3.939, 1.944, 18.194], [2.24, 1.159, 22.096], [3.041, 3.907, 15.618], [8.698, 3.079, 18.688], [9.001, 3.654, 14.062], [8.7, 0.991, 15.235], [9.333, 2.828, 22.262], [3.953, 1.923, 19.944], [2.303, 7.396, 16.478], [9.274, 6.833, 18.937], [0.157, 0.898, 20.883], [4.944, 3.312, 17.359], [9.784, 8.849, 19.129], [4.837, 6.002, 17.179], [9.062, 4.997, 18.783], [9.149, 7.182, 17.195], [7.554, 3.073, 17.471], [0.317, 1.022, 23.644]]}, "run_times": ["melt and quench of 2 cells with the learned potential PET-MAD, 64 runs (192 atoms): 2,609 to 7,186 s each on 4 vCPUs (AMD EPYC, Intel Xeon).", "r²SCAN relaxation, 127 runs (192 atoms): 134 to 1,825 s each on 16 vCPUs (AMD EPYC, Intel Xeon).", "HSE06 single point, 4 runs (192 atoms): 673 to 874 s each on 16 vCPUs (AMD EPYC)."]}